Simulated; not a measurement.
{"formula": "C11H12N6O3", "space_group": "Cc", "property": "electric field gradients and quadrupole couplings", "method": {"name": "r²SCAN+rVV10", "program": "dft", "known_error": "In our tests on 74 crystals, 83 quadrupole couplings of various elements lay typically 10% from the measured ones, and within 25% four times in five, though small ones can be far off."}, "notes": ["The gradients are for atoms at rest. Vzz is the tensor's principal value of largest size. A coupling is the size of eQVzz/h, for the isotope's tabulated quadrupole moment Q (Stone, IAEA, INDC(NDS)-0833, 2021). A site's number counts its element's sites in the structure's order.", "Our tests had no ²H, and no ¹⁴N in a molecule. Where water or a CH₃, NH₃ or NH₄ group turns, a measured coupling is an average, and can be far smaller.", "The remaining notes are on the crystal's structure and ground state.", "In a crystal of molecules, the gap in r²SCAN+rVV10 was typically 35 to 45% narrower than by G₀W₀ in our tests."], "caution": "Some of these results are doubtful; see the notes after them.", "values": {"sites": {"C1": {"Vzz_1e21_V_per_m2": -2.48, "asymmetry": 0.25}, "C2": {"Vzz_1e21_V_per_m2": 2.56, "asymmetry": 0.13}, "C3": {"Vzz_1e21_V_per_m2": 3.95, "asymmetry": 0.04}, "C4": {"Vzz_1e21_V_per_m2": 1.91, "asymmetry": 0.58}, "C5": {"Vzz_1e21_V_per_m2": 2.93, "asymmetry": 0.1}, "C6": {"Vzz_1e21_V_per_m2": 3.68, "asymmetry": 0.1}, "C7": {"Vzz_1e21_V_per_m2": -2.51, "asymmetry": 0.23}, "C8": {"Vzz_1e21_V_per_m2": 3.16, "asymmetry": 0.8}, "C9": {"Vzz_1e21_V_per_m2": 2.37, "asymmetry": 0.36}, "C10": {"Vzz_1e21_V_per_m2": 3.08, "asymmetry": 0.75}, "C11": {"Vzz_1e21_V_per_m2": 2.32, "asymmetry": 0.4}, "H1": {"Vzz_1e21_V_per_m2": 2.86, "asymmetry": 0.07, "isotope": "2H", "quadrupole_coupling_size_MHz": 0.198, "highest_NQR_line_MHz": 0.152}, "H2": {"Vzz_1e21_V_per_m2": 2.88, "asymmetry": 0.03, "isotope": "2H", "quadrupole_coupling_size_MHz": 0.199, "highest_NQR_line_MHz": 0.151}, "H3": {"Vzz_1e21_V_per_m2": 3.06, "asymmetry": 0.13, "isotope": "2H", "quadrupole_coupling_size_MHz": 0.211, "highest_NQR_line_MHz": 0.166}, "H4": {"Vzz_1e21_V_per_m2": 2.55, "asymmetry": 0.29, "isotope": "2H", "quadrupole_coupling_size_MHz": 0.177, "highest_NQR_line_MHz": 0.145}, "H5": {"Vzz_1e21_V_per_m2": 2.93, "asymmetry": 0.16, "isotope": "2H", "quadrupole_coupling_size_MHz": 0.202, "highest_NQR_line_MHz": 0.16}, "H6": {"Vzz_1e21_V_per_m2": 2.8, "asymmetry": 0.06, "isotope": "2H", "quadrupole_coupling_size_MHz": 0.194, "highest_NQR_line_MHz": 0.148}, "H7": {"Vzz_1e21_V_per_m2": 2.57, "asymmetry": 0.29, "isotope": "2H", "quadrupole_coupling_size_MHz": 0.177, "highest_NQR_line_MHz": 0.146}, "H8": {"Vzz_1e21_V_per_m2": 2.8, "asymmetry": 0.04, "isotope": "2H", "quadrupole_coupling_size_MHz": 0.194, "highest_NQR_line_MHz": 0.147}, "H9": {"Vzz_1e21_V_per_m2": 2.77, "asymmetry": 0.06, "isotope": "2H", "quadrupole_coupling_size_MHz": 0.191, "highest_NQR_line_MHz": 0.146}, "H10": {"Vzz_1e21_V_per_m2": 2.83, "asymmetry": 0.07, "isotope": "2H", "quadrupole_coupling_size_MHz": 0.196, "highest_NQR_line_MHz": 0.15}, "H11": {"Vzz_1e21_V_per_m2": 2.78, "asymmetry": 0.07, "isotope": "2H", "quadrupole_coupling_size_MHz": 0.192, "highest_NQR_line_MHz": 0.148}, "H12": {"Vzz_1e21_V_per_m2": 2.79, "asymmetry": 0.07, "isotope": "2H", "quadrupole_coupling_size_MHz": 0.193, "highest_NQR_line_MHz": 0.148}, "O1": {"Vzz_1e21_V_per_m2": -21.1, "asymmetry": 0.97, "isotope": "17O", "quadrupole_coupling_size_MHz": 13.1, "highest_NQR_line_MHz": 3.48}, "O2": {"Vzz_1e21_V_per_m2": 21.9, "asymmetry": 0.79, "isotope": "17O", "quadrupole_coupling_size_MHz": 13.6, "highest_NQR_line_MHz": 3.71}, "O3": {"Vzz_1e21_V_per_m2": 21.7, "asymmetry": 0.82, "isotope": "17O", "quadrupole_coupling_size_MHz": 13.5, "highest_NQR_line_MHz": 3.67}, "N1": {"Vzz_1e21_V_per_m2": -7.66, "asymmetry": 0.53, "Vzz_axis": "at 87° to the line to its nearest atom, an H", "isotope": "14N", "quadrupole_coupling_size_MHz": 3.79, "highest_NQR_line_MHz": 3.34}, "N2": {"Vzz_1e21_V_per_m2": 0.4, "asymmetry": 0.43, "Vzz_axis": "at 87° to its shortest bond (to O)", "isotope": "14N", "quadrupole_coupling_size_MHz": 0.197, "highest_NQR_line_MHz": 0.169}, "N3": {"Vzz_1e21_V_per_m2": -5.26, "asymmetry": 0.83, "Vzz_axis": "at 89° to the line to its nearest atom, an H", "isotope": "14N", "quadrupole_coupling_size_MHz": 2.6, "highest_NQR_line_MHz": 2.49}, "N4": {"Vzz_1e21_V_per_m2": -7.67, "asymmetry": 0.52, "Vzz_axis": "at 90° to the line to its nearest atom, an H", "isotope": "14N", "quadrupole_coupling_size_MHz": 3.79, "highest_NQR_line_MHz": 3.34}, "N5": {"Vzz_1e21_V_per_m2": -8.53, "asymmetry": 0.04, "Vzz_axis": "at 57° to its shortest bond (to C)", "isotope": "14N", "quadrupole_coupling_size_MHz": 4.22, "highest_NQR_line_MHz": 3.21}, "N6": {"Vzz_1e21_V_per_m2": -8.83, "asymmetry": 0.04, "Vzz_axis": "at 61° to its shortest bond (to C)", "isotope": "14N", "quadrupole_coupling_size_MHz": 4.37, "highest_NQR_line_MHz": 3.32}}}, "structure": {"cell": {"a": 11.201, "b": 12.982, "c": 8.484, "beta": 109.35}, "sites": [["C", "4a", 0, 0.0004, 0], ["C", "4a", 0.0121, 0.3589, 0.7974], ["C", "4a", 0.0188, 0.4655, 0.7843], ["C", "4a", 0.1763, 0.0381, 0.7569], ["C", "4a", 0.3009, 0.4479, 0.7256], ["C", "4a", 0.3177, 0.4491, 0.2746], ["C", "4a", 0.3482, 0.0438, 0.0272], ["C", "4a", 0.3881, 0.3768, 0.8179], ["C", "4a", 0.4186, 0.4213, 0.4135], ["C", "4a", 0.4228, 0.1931, 0.1697], ["C", "4a", 0.4366, 0.016, 0.6477], ["H", "4a", 0.0738, 0.3174, 0.9043], ["H", "4a", 0.0867, 0.4897, 0.3802], ["H", "4a", 0.1087, 0.1664, 0.6281], ["H", "4a", 0.1106, 0.1051, 0.1692], ["H", "4a", 0.2291, 0.18, 0.8349], ["H", "4a", 0.2228, 0.422, 0.6191], ["H", "4a", 0.2611, 0.0859, 0.3984], ["H", "4a", 0.2514, 0.3908, 0.2055], ["H", "4a", 0.3818, 0.296, 0.7828], ["H", "4a", 0.4145, 0.2762, 0.1716], ["H", "4a", 0.4397, 0.0991, 0.6358], ["H", "4a", 0.4325, 0.3425, 0.4581], ["O", "4a", 0.0925, 0.316, 0.4258], ["O", "4a", 0.1008, 0.2374, 0.2039], ["O", "4a", 0.2518, 0.2166, 0.442], ["N", "4a", 0.1001, 0.0271, 0.1432], ["N", "4a", 0.1479, 0.2573, 0.3583], ["N", "4a", 0.1691, 0.1386, 0.7382], ["N", "4a", 0.2607, 0.0064, 0.3923], ["N", "4a", 0.3419, 0.1461, 0.0371], ["N", "4a", 0.4864, 0.4021, 0.9527]], "relaxed_in": "r²SCAN+rVV10", "starting_structure": "a measured one from the Crystallography Open Database"}, "ground_state": {"method": "r²SCAN+rVV10", "program": "dft", "energy_above_hull_meV_per_atom": 293, "magnetic_order": "none"}, "notes_on_the_results": {"notes": ["By Löwdin's projections, N4's p orbital along the axis of Vzz holds 1.60 electrons, and the two across it 1.24 each on average; N5's p orbital along the axis of Vzz holds 1.58 electrons, and the two across it 1.18 each on average; N6's p orbital along the axis of Vzz holds 1.59 electrons, and the two across it 1.18 each on average. These counts move charge from anions to cations, so they compare only between sites with like neighbours, and to about 0.03 electron. In our tests such counts followed large changes of a gradient, but not always those of about 10%.", "Where the asymmetry is near 1, Vzz's sign and axis say little.", "The remaining notes are on the crystal's structure and ground state.", "Its volume ends 6% smaller than in the measured structure from which it began. The calculation leaves out thermal and zero-point expansion."]}, "run_times": {"this_property": ["r²SCAN+rVV10 single point with electric field gradients (64 atoms, 80 k-points): 24 s on 16 vCPUs (AMD EPYC).", "r²SCAN+rVV10 single point (64 atoms, 80 k-points): 51 s on 16 vCPUs (AMD EPYC).", "Together these used 20 vCPU-minutes."]}}